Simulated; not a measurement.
{"formula": "C6H4Cl2N2NiO", "space_group": "P2/c", "property": "dielectric response", "method": {"name": "r²SCAN+rVV10 finite displacements for the vibrations and the Born charges, by forces and Berry phases, and HSE06 perturbation theory for the electronic permittivity, at 0 K, in its magnetic order", "program": "dft", "known_error": "In our tests of this method on magnetic insulators in which HSE06 gave a value, most of them with a U, the electronic permittivity was typically 5% from the measured one (12 crystals, whose mean errors reached 10%), and the static one typically 7% (15, many measured at room temperature, whose mean errors reached 21%), but no tested crystal was molecular or hydrogen-bonded or was made of layers or chains."}, "notes": ["Perturbation theory here doesn't take r²SCAN with spin, so the electronic permittivity is HSE06's, on the same structure.", "Harmonic stretches of bonds to H lie several per cent above the real ones.", "Any group that turns in the real crystal, and would add to the static permittivity, is held here in one orientation.", "The indices and the reflectance, at normal incidence, hold well below the gap and above the vibrations, and the polarisability is by Clausius and Mossotti's relation. A single permittivity is a mean over directions, and the single index and the reflectance follow from the mean electronic permittivity. The principal indices are listed lowest first, and the birefringence is their spread.", "Tensors have x along a and y in the plane of a and b, and a Born tensor is that of the atom at its site's listed position, with a row for each direction of the field. An element's sites are numbered in the structure's order.", "The listed frequencies are harmonic, at Γ and transverse, with each degenerate set given once. Stability away from Γ wasn't calculated.", "The remaining notes are on the crystal's structure and ground state.", "Without a U, the gap in r²SCAN+rVV10 of a compound with moments on an open d shell can be several times too narrow.", "r²SCAN+rVV10 can choose the wrong magnetic order, or give one to a crystal that really has none."], "caution": "Some of these results are doubtful; see the notes after them.", "structure": {"cell": {"a": 3.496, "b": 8.856, "c": 11.833, "beta": 95.26}, "sites": [["Ni", "2a", 0, 0, 0], ["C", "4g", 0.0283, 0.249, 0.1908], ["C", "4g", 0.0378, 0.4847, 0.6917], ["C", "4g", 0.0674, 0.3854, 0.131], ["O", "2e", 0, 0.02, 0.25], ["N", "4g", 0.0391, 0.1066, 0.157], ["H", "4g", 0.072, 0.3763, 0.6514], ["H", "4g", 0.1258, 0.3835, 0.043], ["Cl", "4g", 0.4848, 0.1646, 0.9375]], "relaxed_in": "r²SCAN+rVV10", "starting_structure": "a measured one from the Crystallography Open Database"}, "values": {"static_permittivity": 4.09, "electronic_permittivity": 3.22, "ionic_permittivity": 0.87, "refractive_index": 1.79, "principal_refractive_indices": [1.657, 1.821, 1.894], "birefringence": 0.238, "reflectance_below_the_gap": 0.081, "electronic_polarisability_Å3_per_formula_unit": 18.5, "static_permittivity_tensor": [[4.12, 0, -0.08], [0, 4.16, 0], [-0.08, 0, 3.99]], "electronic_permittivity_tensor": [[2.8, 0, -0.17], [0, 3.59, 0], [-0.17, 0, 3.26]], "born_charges_e": [{"site": "Ni", "mean": 1.64, "tensor": [[2.3, -0.05, -0.05], [-0.03, 1.37, 0.1], [-0.02, 0.19, 1.25]]}, {"site": "C1", "mean": 0.1, "tensor": [[0.2, 0.02, 0.06], [0.17, 0.34, -0.64], [0.08, 0.02, -0.25]]}, {"site": "C2", "mean": 0.04, "tensor": [[-0.09, -0.04, -0.04], [-0.12, 0.07, 0.31], [-0.08, 0.22, 0.13]]}, {"site": "C3", "mean": -0.13, "tensor": [[-0.17, 0.06, -0.04], [0.02, -0.25, 0.03], [-0.04, -0.09, 0.01]]}, {"site": "O", "mean": -0.2, "tensor": [[0.02, 0, -0.08], [0, -1.07, 0], [-0.2, 0, 0.45]]}, {"site": "N", "mean": -0.09, "tensor": [[-0.17, -0.02, 0.04], [0.01, 0.29, -0.02], [0.09, 0.23, -0.38]]}, {"site": "H1", "mean": 0.19, "tensor": [[0.22, -0.01, 0.01], [-0.02, 0.21, 0.05], [0.03, 0.01, 0.13]]}, {"site": "H2", "mean": 0.18, "tensor": [[0.2, -0.04, 0], [-0.06, 0.2, -0.02], [0.04, 0, 0.13]]}, {"site": "Cl", "mean": -1.0, "tensor": [[-1.35, 0.02, 0.03], [-0.02, -1.01, 0.16], [-0.01, 0.06, -0.63]]}], "infrared_active_frequencies_cm-1": [39, 60, 69, 124, 146, 150, 156, 177, 184, 204, 221, 226, 232, 238, 272, 276, 314, 441, 469, 552, 554, 614, 633, 752, 777, 784, 858, 920, 945, 955, 982, 1007, 1018, 1074, 1163, 1188, 1287, 1392, 1396, 1434, 1478, 1553, 1576, 1641, 3178, 3186, 3226, 3227], "permittivity_that_each_adds": [0.0, 0.11, 0.09, 0.02, 0.0, 0.0, 0.01, 0.04, 0.07, 0.03, 0.05, 0.1, 0.0, 0.2, 0.02, 0.08, 0.0, 0.01, 0.0, 0.0, 0.0, 0.0, 0.0, 0.03, 0.0, 0.01, 0.0, 0.0, 0.0, 0.0, 0.0, 0.0, 0.0, 0.0, 0.0, 0.0, 0.0, 0.0, 0.0, 0.0, 0.0, 0.0, 0.0, 0.0, 0.0, 0.0, 0.0, 0.0], "other_optical_frequencies_cm-1": [64, 101, 112, 121, 128, 143, 155, 173, 174, 186, 220, 248, 251, 303, 443, 465, 548, 552, 612, 634, 757, 778, 786, 861, 920, 946, 955, 980, 1010, 1024, 1072, 1165, 1195, 1294, 1392, 1398, 1436, 1481, 1554, 1576, 1642, 3178, 3186, 3225, 3226], "highest_polar_longitudinal_frequency_cm-1": 3227}, "ground_state": {"method": "r²SCAN+rVV10", "program": "dft", "energy_above_hull_meV_per_atom": 385, "magnetic_order": "antiferromagnetic"}, "notes_on_the_results": {"notes": ["Light that passes straight through the layers has indices of 1.657 and 1.821, which differ by 0.165.", "For a field straight across the layers the static permittivity is 4.16. Of the 0.87 that the ions add to the mean permittivity, 0.20 comes from the vibration at 238 cm⁻¹ (kinetic energy 41% Ni and 31% Cl), 0.11 from that at 60 cm⁻¹ (34% C, 30% Cl and 26% Ni) and 0.10 from that at 226 cm⁻¹ (30% Ni, 23% O, 22% C and 14% Cl). The polar vibrations' mean frequency, weighted by what each adds and taken over inverse squares, is 119 cm⁻¹.", "The lowest optical vibration's kinetic energy is 35% Cl, 32% Ni and 20% C, and the highest one's 92% H.", "Where the gap without exact exchange is narrow or closed, as it is here, HSE06's electronic permittivity can be far off.", "The structure's symmetry forbids piezoelectricity.", "For comparison, the crystal was relaxed again and calculated wholly in PBEsol, with a U of 6.2 eV on Ni, without dispersion forces. Its volume there is 5.1% larger. Its gap on the k-mesh is then 1.61 eV. That gives a mean electronic permittivity of 3.25 and a static one of 4.65, with the lowest vibration at 27 cm⁻¹. That relaxation, and any run in PBEsol with phonons or Berry phases, count in this record's times, but not in its values."]}, "run_times": {"this_property": ["r²SCAN+rVV10 finite-difference Γ-point phonons with their ground state (32 atoms, 48 k-points, spin-polarised): 47 min on 16 vCPUs (Intel Xeon).", "r²SCAN+rVV10 single point with Berry-phase polarisation, 49 runs (32 atoms, 108 k-points, spin-polarised): 21 s to 1.9 min each on 16 vCPUs, summing to 54 min.", "HSE06 single point (32 atoms, 12 k-points, spin-polarised): 53 s on 16 vCPUs (Intel Xeon).", "HSE06 DFPT permittivity and Born charges with their ground state (32 atoms, 12 k-points, further k-points of its own for the field's response, spin-polarised): 12 min on 32 vCPUs (Intel Xeon).", "PBEsol+U single point (32 atoms, 36 k-points, spin-polarised): 11 s on 16 vCPUs (AMD EPYC).", "PBEsol+U relaxation, 2 runs (32 atoms, spin-polarised): 27 s (96 k-points, 2 steps) and 34 s (36 k-points, 13 steps) on 16 vCPUs (AMD EPYC).", "PBEsol+U single point with band energies, 2 runs (32 atoms, 96 k-points, spin-polarised): 26 s (bands at 51 k-points) and 35 s (bands at 106 k-points) on 16 vCPUs (AMD EPYC).", "PBEsol+U DFPT Γ-point phonons, permittivity and Born charges with their ground state (32 atoms, 48 k-points, further k-points of its own for the field's response, spin-polarised): 7.2 min on 16 vCPUs (Intel Xeon).", "Together these used 36 vCPU-hours."]}}